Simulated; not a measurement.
{"material": "amorphous SiO₂/largely crystalline HfO₂ with an oxide layer of 75% U and 25% Al", "family": "dipole layers between amorphous silica and largely crystalline hafnia", "design": {"dopant": "U", "codopant": "Al", "share": 25}, "added_cations_1e14_per_cm2": {"Al": 1.81, "U": 5.44}, "method": "Learned potentials made this structure. NEP89 quenched the two films, and PET-MAD relaxed them, and then, with every mass set to 25 u, melted the middle of the stack at 5000 K, held it at 3200 K for 4.5 ps, cooled it to 1400 K in 9 ps and then to 100 K, and relaxed it. r²SCAN at 500 eV (PAW, Γ point, dipole correction) then relaxed it for up to 12 steps, towards 0.12 eV/Å. Atoms tagged 0 stayed where the potentials put them, and those tagged 2 moved as one body. The undoped stacks' and crystalline oxides' values were calculated beforehand in the DFT code, with the same PAW files. A threshold shift is the vacuum step of a blank, which is the same stack with a layer of HfO₂, less this stack's.", "check_against_measurements": "This method missed its check: for six elements, differences between mean shifts were 0.32 V off, where 0.25 was allowed and predicting no change gives 0.44. That supports a large change's direction, and not its size. The other quantities are unchecked. Measured with Al alone, in other stacks: +40 mV for each 10¹⁴/cm² (Suarez-Segovia et al., IEEE Electron Device Letters), and +0.12 V for 0.56 nm of its oxide (Zheng et al., IEEE Transactions on Electron Devices, 2022). No measured shift was compared for U.", "limits": "There is no silicon channel, gate metal or fixed charge, and the layer was put at the interface by hand. The potentials have no explicit long-range electrostatics. PET-MAD's energies favour large dipoles more than r²SCAN's do, so it probably exaggerates differences between layers. The slab's free faces can set its gap. The melt's height is fixed by an assumed volume for each oxide, which the added thickness mostly repeats.", "note": "This is one small glass. Its step scatters from glass to glass by 0.6 to 1.2 V, depending on the layer, so only the mean of many is a prediction. A state's shares are as the DFT code divides it among the atoms, and another division would give other shares.", "zero_of_the_shifts": "The blank only adds HfO₂ to HfO₂, which should shift nothing, yet its vacuum step lies 0.26 ± 0.05 V from that of the stack with no layer, for an unknown cause. So the zero of these shifts is unsure by about that much, and those from the blank were mostly more negative than the measured ones. This layer's mean shift is negative from the blank and positive from the stack with no layer, so the calculation doesn't show which way it moves a threshold.", "threshold_shift_of_all_cells_V": {"mean": -0.113, "standard_error": 0.063, "cells": 118, "mean_from_the_stack_with_no_layer": 0.161}, "r2SCAN": {"vacuum_step_hafnia_less_silica_eV": -1.244, "slab_gap_eV": 1.608, "highest_filled_state_shares": {"O": 0.8, "Si": 0.0, "Hf": 0.02, "U": 0.18, "Al": 0.0}, "lowest_empty_state_shares": {"O": 0.11, "Si": 0.0, "Hf": 0.0, "U": 0.89, "Al": 0.0}, "threshold_shift_V": -0.401, "largest_force_left_eV_per_angstrom": 0.107, "dopants": {"Al": {"effective_coordination_number": 4.47, "oxygen_bond_angstrom": 1.808, "share_of_its_oxygens_on_Si": 0.11, "share_of_its_oxygens_on_Hf": 0.78}, "U": {"effective_coordination_number": 4.23, "oxygen_bond_angstrom": 1.998, "share_of_its_oxygens_on_Si": 0.11, "share_of_its_oxygens_on_Hf": 0.59}}, "Si_O_Si_bridges": 46, "oxygens_on_one_Si": 4, "O_O_bonds": 0}, "structure_from_the_learned_potentials": {"cell_angstrom": [10.5, 10.5, 30.0], "elements": "O O O O O O Si Si Si O O O Si O Si Si Si Si O O O O O Si O O O Si O O Si O O O Si O O O Si O O Si O O O O O Si Si O Si O O O O O Si O O Si O Si O Si Si Si O O Si O O O O Hf Hf O Hf Hf O O Hf O O O Hf O O O O O O O Hf O Hf O O O O O Hf Hf O O O Hf Hf Hf O Hf O Hf O O O Hf O Hf O O O O O Hf O O O O O Hf O O Hf O Hf O O O Hf O O Hf Hf O O O O O U O O O U U Al O O O O U O U O O U O O O O O Al O O", "tags": "11001100000011010001100001110101101101101100000100001011100001010101011112222112122221212122212121222122211211112112121221211112221211111111221211111111111111111111111111111", "positions_angstrom": [[0.364, 5.725, 12.548], [3.424, 5.406, 10.615], [2.245, 6.961, 5.88], [9.739, 0.756, 5.094], [9.778, 2.606, 10.05], [6.967, 10.228, 10.062], [4.377, 3.445, 6.662], [8.325, 4.834, 6.442], [2.793, 5.748, 6.809], [3.972, 4.904, 6.03], [1.731, 2.239, 8.732], [9.006, 8.667, 5.422], [3.47, 1.366, 11.043], [9.156, 10.108, 11.66], [6.05, 4.673, 8.67], [7.662, 0.294, 11.437], [5.438, 9.182, 6.498], [8.047, 7.608, 6.219], [8.058, 1.578, 6.865], [1.796, 1.323, 11.028], [3.469, 7.873, 10.338], [2.16, 9.079, 7.631], [0.265, 2.458, 6.67], [9.608, 6.411, 8.453], [4.755, 3.789, 8.222], [7.164, 3.874, 9.656], [0.26, 6.696, 19.037], [10.281, 8.947, 11.265], [3.973, 8.956, 5.823], [2.17, 7.321, 15.321], [6.451, 1.424, 6.742], [7.76, 1.936, 11.401], [8.026, 6.507, 18.005], [10.213, 9.863, 7.301], [9.659, 5.897, 11.502], [2.678, 4.067, 12.885], [1.187, 9.284, 5.224], [5.545, 6.069, 9.352], [2.843, 4.097, 11.282], [9.506, 5.06, 7.555], [9.755, 5.789, 9.897], [2.888, 8.218, 11.842], [5.422, 9.258, 8.141], [1.712, 4.614, 7.281], [3.032, 2.526, 6.548], [6.487, 8.022, 6.092], [5.645, 2.652, 6.03], [3.968, 6.506, 9.6], [9.346, 2.083, 6.004], [3.34, 6.514, 8.121], [2.411, 8.58, 6.095], [6.914, 4.845, 7.289], [4.258, 1.968, 15.949], [8.411, 7.38, 7.828], [0.245, 9.37, 9.75], [9.443, 7.56, 11.561], [0.91, 2.453, 10.132], [0.404, 7.352, 8.224], [8.251, 6.157, 5.505], [1.647, 2.975, 7.303], [6.047, 0.08, 5.939], [4.978, 10.317, 13.05], [5.942, 1.275, 8.275], [8.342, 3.285, 10.671], [10.173, 9.781, 5.68], [5.628, 10.491, 9.19], [8.738, 3.546, 5.521], [4.282, 0.35, 10.063], [0.667, 8.96, 8.245], [5.02, 10.292, 14.62], [0.645, 2.711, 14.903], [0.213, 4.183, 19.315], [7.472, 1.378, 19.127], [2.064, 4.464, 23.374], [9.061, 4.458, 23.38], [0.312, 0.323, 23.082], [0.317, 7.048, 24.475], [7.442, 8.108, 20.86], [2.001, 9.465, 21.303], [7.315, 5.573, 23.095], [0.561, 3.765, 16.669], [7.315, 0.324, 23.089], [5.566, 5.904, 24.906], [0.296, 3.044, 22.891], [3.813, 1.795, 24.475], [9.061, 4.221, 21.285], [2.062, 0.655, 24.892], [3.767, 9.764, 19.368], [5.56, 3.092, 24.86], [6.908, 9.044, 19.204], [2.072, 8.348, 24.838], [3.831, 8.297, 22.887], [0.308, 1.796, 24.474], [9.205, 7.008, 20.982], [3.822, 7.05, 24.474], [5.585, 4.095, 21.276], [9.067, 8.345, 24.852], [9.178, 3.6, 17.031], [2.068, 5.908, 24.898], [2.055, 3.094, 24.841], [5.567, 9.709, 23.37], [0.41, 8.159, 20.693], [9.063, 0.65, 24.9], [3.816, 0.324, 23.08], [5.572, 8.346, 24.85], [7.299, 2.852, 20.804], [3.783, 3.552, 17.317], [5.566, 4.459, 23.383], [2.107, 1.692, 20.533], [3.974, 2.933, 20.729], [7.107, 1.698, 15.805], [7.539, 2.637, 17.433], [5.558, 0.649, 24.898], [7.614, 4.023, 19.192], [5.823, 3.604, 17.519], [7.311, 1.796, 24.482], [0.027, 1.359, 19.164], [9.062, 9.709, 23.373], [3.744, 4.335, 19.277], [9.07, 5.902, 24.904], [3.821, 3.045, 22.894], [10.14, 8.111, 16.4], [3.819, 5.572, 23.09], [5.553, 0.196, 19.348], [5.847, 10.475, 17.375], [4.058, 1.8, 18.815], [9.006, 1.674, 21.061], [9.054, 3.093, 24.858], [7.309, 3.042, 22.897], [2.065, 9.713, 23.367], [5.573, 9.276, 21.254], [0.313, 5.57, 23.089], [3.686, 8.321, 20.783], [2.036, 4.144, 21.224], [0.209, 2.779, 20.776], [9.066, 9.54, 20.938], [2.119, 10.137, 17.158], [2.035, 0.399, 14.305], [1.942, 5.389, 19.525], [2.896, 3.95, 15.369], [0.311, 8.295, 22.889], [7.319, 7.049, 24.482], [9.003, 5.541, 19.549], [7.321, 8.294, 22.892], [8.892, 10.017, 18.003], [1.349, 3.899, 10.686], [2.689, 7.469, 18.172], [2.932, 6.864, 12.764], [2.04, 0.579, 18.793], [7.734, 8.871, 15.329], [4.056, 9.136, 12.447], [2.092, 6.952, 20.858], [5.863, 5.901, 18.439], [1.211, 7.886, 17.227], [5.615, 0.82, 15.86], [1.322, 8.769, 11.924], [5.946, 7.644, 17.142], [4.54, 5.573, 17.092], [0.752, 9.261, 19.049], [7.571, 8.794, 17.143], [0.412, 5.344, 15.336], [2.519, 2.081, 14.687], [1.947, 4.987, 17.534], [6.975, 6.276, 20.226], [1.811, 5.821, 14.082], [1.936, 2.351, 17.294], [4.072, 1.14, 12.557], [3.829, 2.912, 10.763], [4.627, 6.909, 19.72], [6.517, 10.398, 12.522], [9.031, 0.428, 19.644], [8.689, 4.548, 11.698], [5.582, 1.599, 20.868]]}, "structure_after_r2SCAN": {"cell_angstrom": [10.5, 10.5, 30.0], "elements": "O O O O O O Si Si Si O O O Si O Si Si Si Si O O O O O Si O O O Si O O Si O O O Si O O O Si O O Si O O O O O Si Si O Si O O O O O Si O O Si O Si O Si Si Si O O Si O O O O Hf Hf O Hf Hf O O Hf O O O Hf O O O O O O O Hf O Hf O O O O O Hf Hf O O O Hf Hf Hf O Hf O Hf O O O Hf O Hf O O O O O Hf O O O O O Hf O O Hf O Hf O O O Hf O O Hf Hf O O O O O U O O O U U Al O O O O U O U O O U O O O O O Al O O", "tags": "11001100000011010001100001110101101101101100000100001011100001010101011112222112122221212122212121222122211211112112121221211112221211111111221211111111111111111111111111111", "positions_angstrom": [[0.417, 5.745, 12.526], [3.342, 5.406, 10.62], [2.245, 6.961, 5.88], [9.739, 0.756, 5.094], [9.759, 2.591, 10.022], [6.931, 10.224, 10.098], [4.377, 3.445, 6.662], [8.325, 4.834, 6.442], [2.793, 5.748, 6.809], [3.972, 4.904, 6.03], [1.731, 2.239, 8.732], [9.006, 8.667, 5.422], [3.433, 1.359, 11.03], [9.131, 10.093, 11.671], [6.05, 4.673, 8.67], [7.641, 0.296, 11.46], [5.438, 9.182, 6.498], [8.047, 7.608, 6.219], [8.058, 1.578, 6.865], [1.765, 1.288, 11.006], [3.472, 7.85, 10.405], [2.16, 9.079, 7.631], [0.265, 2.458, 6.67], [9.608, 6.411, 8.453], [4.755, 3.789, 8.222], [7.163, 3.878, 9.662], [0.083, 6.782, 19.166], [10.281, 8.947, 11.272], [3.973, 8.956, 5.823], [1.732, 7.205, 15.385], [6.451, 1.424, 6.742], [7.757, 1.935, 11.408], [7.862, 6.579, 18.164], [10.213, 9.863, 7.301], [9.689, 5.893, 11.498], [2.678, 4.075, 12.928], [1.187, 9.284, 5.224], [5.518, 6.042, 9.389], [2.806, 4.092, 11.306], [9.506, 5.06, 7.555], [9.782, 5.794, 9.894], [2.886, 8.216, 11.909], [5.422, 9.258, 8.141], [1.712, 4.614, 7.281], [3.032, 2.526, 6.548], [6.487, 8.022, 6.092], [5.645, 2.652, 6.03], [3.942, 6.495, 9.618], [9.346, 2.083, 6.004], [3.34, 6.514, 8.121], [2.411, 8.58, 6.095], [6.914, 4.845, 7.289], [4.102, 1.864, 16.237], [8.411, 7.38, 7.828], [0.233, 9.367, 9.752], [9.449, 7.553, 11.574], [0.888, 2.428, 10.125], [0.404, 7.352, 8.224], [8.251, 6.157, 5.505], [1.647, 2.975, 7.303], [6.047, 0.08, 5.939], [4.948, 10.365, 13.085], [5.942, 1.275, 8.275], [8.342, 3.279, 10.667], [10.173, 9.781, 5.68], [5.616, 10.494, 9.19], [8.738, 3.546, 5.521], [4.266, 0.356, 10.058], [0.667, 8.96, 8.245], [4.911, 10.485, 14.658], [0.634, 2.262, 15.16], [0.039, 4.282, 19.602], [7.281, 1.445, 19.348], [1.884, 4.522, 23.592], [8.882, 4.516, 23.598], [0.133, 0.381, 23.3], [0.138, 7.106, 24.693], [7.279, 8.154, 21.088], [1.824, 9.52, 21.506], [7.136, 5.631, 23.313], [0.466, 3.652, 16.701], [7.136, 0.382, 23.307], [5.387, 5.962, 25.124], [0.117, 3.102, 23.109], [3.634, 1.853, 24.693], [8.847, 4.293, 21.502], [1.883, 0.713, 25.11], [3.597, 9.779, 19.56], [5.381, 3.15, 25.078], [6.795, 9.125, 19.439], [1.893, 8.406, 25.056], [3.652, 8.355, 23.105], [0.129, 1.854, 24.692], [9.045, 7.069, 21.172], [3.643, 7.108, 24.692], [5.402, 4.16, 21.469], [8.888, 8.403, 25.07], [9.117, 3.569, 17.209], [1.889, 5.966, 25.116], [1.876, 3.152, 25.059], [5.388, 9.767, 23.588], [0.237, 8.219, 20.91], [8.884, 0.708, 25.118], [3.637, 0.382, 23.298], [5.393, 8.404, 25.068], [7.122, 2.932, 21.02], [3.634, 3.524, 17.497], [5.387, 4.517, 23.601], [1.955, 1.77, 20.773], [3.796, 2.983, 20.951], [6.993, 1.704, 16.049], [7.421, 2.687, 17.654], [5.379, 0.707, 25.116], [7.477, 4.07, 19.366], [5.668, 3.621, 17.694], [7.132, 1.854, 24.7], [-0.118, 1.399, 19.435], [8.884, 9.767, 23.591], [3.533, 4.333, 19.429], [8.891, 5.96, 25.122], [3.642, 3.103, 23.112], [9.878, 8.261, 16.648], [3.64, 5.63, 23.308], [5.391, 0.233, 19.575], [5.718, 10.43, 17.566], [3.907, 1.802, 19.039], [8.824, 1.747, 21.284], [8.875, 3.151, 25.076], [7.13, 3.1, 23.115], [1.886, 9.772, 23.585], [5.394, 9.322, 21.445], [0.134, 5.628, 23.307], [3.51, 8.357, 21.003], [1.891, 4.228, 21.428], [0.051, 2.848, 21.011], [8.903, 9.606, 21.167], [1.922, 10.148, 17.346], [2.064, 0.208, 14.314], [1.763, 5.432, 19.671], [2.711, 3.787, 15.502], [0.132, 8.353, 23.107], [7.14, 7.108, 24.7], [8.826, 5.608, 19.743], [7.142, 8.352, 23.11], [8.718, 10.125, 18.263], [1.308, 3.851, 10.746], [2.492, 7.472, 18.257], [2.894, 6.91, 12.904], [1.88, 0.624, 19.019], [7.306, 8.904, 15.591], [4.07, 9.132, 12.509], [1.893, 7.008, 21.001], [5.634, 5.954, 18.6], [0.995, 7.987, 17.409], [5.528, 0.796, 16.054], [1.325, 8.782, 11.925], [5.683, 7.634, 17.518], [4.317, 5.542, 17.246], [0.597, 9.319, 19.243], [7.46, 8.838, 17.387], [0.297, 4.985, 15.124], [2.525, 1.864, 14.784], [1.693, 4.966, 17.643], [6.809, 6.354, 20.392], [1.788, 5.713, 14.134], [1.784, 2.328, 17.612], [4.007, 1.142, 12.555], [3.788, 2.912, 10.778], [4.379, 6.907, 19.952], [6.494, 10.438, 12.573], [8.85, 0.501, 19.896], [8.721, 4.542, 11.691], [5.408, 1.644, 21.093]]}, "run_times": ["melt and quench of 2 cells with the learned potential PET-MAD, 64 runs (173 atoms): 2,999 to 6,741 s each on 4 vCPUs (AMD EPYC, Intel Xeon).", "r²SCAN relaxation, 126 runs (173 atoms): 633 to 6,068 s each on 16 vCPUs (AMD EPYC, Intel Xeon).", "HSE06 single point, 4 runs (173 atoms): 687 to 966 s each on 16 vCPUs (AMD EPYC, Intel Xeon)."]}